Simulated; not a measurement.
{"formula": "V2IrN", "space_group": "R3m", "property": "Bader charges", "method": {"name": "r²SCAN, with Bader's analysis of the density", "program": "our DFT code", "known_error": "In our tests on over 100 crystals, our DFT code's and VASP's mean charges of an element differed by 0.01 e in the median, and by about 0.3 e at most, in perchlorates, where our DFT code's match a calculation with all the electrons."}, "notes": ["Sites are numbered by element in the order of the structure's list, and are given only where an element's atoms differ by 0.05 e or more.", "A Bader charge is not an oxidation state: in a salt it's usually smaller, and in an alloy it also counts how the atoms share the space.", "Our own script averages the atoms' charges, and gives any maximum of the density on a bond between two like atoms of a non-metal or metalloid to those atoms.", "Electrons between the atoms, as in an electride, count as an atom's unless the density has a maximum there.", "The values leave out spin–orbit coupling."], "values": {"mean_charges_e": {"V": 1.34, "Ir": -0.97, "N": -1.7}, "charges_of_unlike_sites_e": {"V1": 1.38, "V2": 1.3}, "mean_basin_volumes_Å3": {"V": 8.6, "Ir": 18.5, "N": 9.1}}, "structure": {"cell": {"a": 2.815, "c": 19.535}, "sites": [["V", "3a", 0, 0, 0], ["V", "3a", 0, 0, 0.2179], ["Ir", "3a", 0, 0, 0.441], ["N", "3a", 0, 0, 0.6084]], "relaxed_in": "r²SCAN", "starting_structure": "a calculated one from the Alexandria database"}, "ground_state": {"method": "r²SCAN", "program": "our DFT code", "energy_above_hull_meV_per_atom": 55, "magnetic_order": "none"}, "run_times": {"this_property": ["Our DFT code, r²SCAN single point with Bader charges (4 atoms, 6,125 k-points): 32 s on 4 vCPUs (AMD EPYC)."]}}